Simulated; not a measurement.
{"formula": "VMnCAs", "space_group": "P-3m1", "property": "magnetic ground state among collinear orders", "method": {"name": "r²SCAN", "program": "dft", "known_error": "On metals of V to Ni other than oxides and halides in our tests, it told rightly whether a magnet has a net moment or is an antiferromagnet in 82 of 96, made strong magnets' net moments 14% too large on average, and gave moments to 13 of 22 that have no magnetic order. Its competing phases and elements may have used any of our builds. Put on one zero, their energies agreed within 0.13 meV per atom in nine of ten, but about one magnetic run in fifty ended in another state."}, "notes": ["The moments are spins alone, and a site's is that within a sphere whose radius is about 0.4 of its atom's shortest bond.", "A label such as C2 counts that element's sites, in the structure's order.", "Plain r²SCAN's moments in the antiferromagnetic metals that we tested were about right where the measured ones are large, but 1 to 2 μB too high where those are about 2 μB or less. Plain r²SCAN also gives moments, small or large, to many metals that have no magnetic order."], "caution": "Some of these results are doubtful; see the notes after them.", "structure": {"cell": {"a": 3.105, "c": 11.349}, "sites": [["V", "2d", "1/3", "2/3", 0.0921], ["Mn", "2d", "1/3", "2/3", 0.4076], ["C", "1a", 0, 0, 0], ["C", "1b", 0, 0, 0.5], ["As", "2d", "1/3", "2/3", 0.7506]], "relaxed_in": "r²SCAN", "starting_structure": "a calculated one from the Open Quantum Materials Database"}, "values": {"magnetic_order": "antiferromagnetic", "kind_of_order_is_decided_in_this_method": true, "net_moment_μB_per_formula_unit": 0.0, "site_moments_μB": {"V": [0.3, -0.3], "Mn": [2.72, -2.72], "C2": [0.09, -0.09]}, "list_of_orders": [{"order": "the ground state's order (spins opposed in 2/3 of the Mn–Mn pairs at 2.73 Å, none at 4.12 Å and 1/3 at 9.42 Å)", "energy_meV_per_magnetic_atom": -21}, {"order": "spins opposed in 2/3 of the Mn–Mn pairs at 2.73 Å, none at 4.12 Å and 2/3 at 9.42 Å", "energy_meV_per_magnetic_atom": -16.7}, {"order": "spins opposed in all of the Mn–Mn pairs at 2.73 Å, all at 4.12 Å and none at 9.42 Å", "energy_meV_per_magnetic_atom": -4.5}, {"order": "parallel spins", "energy_meV_per_magnetic_atom": 0}]}, "ground_state": {"method": "r²SCAN", "program": "dft", "energy_above_hull_meV_per_atom": 192}, "notes_on_the_results": {"notes": ["By their coarse meshes of k-points, the list's energies can be several meV off.", "Spins are opposed in 2/3 of the Mn–Mn pairs at 2.76 Å and in 2/3 at 3.10 Å. The spins form (101) layers 1.4 Å apart, two up and two down.", "This is the lowest state found from 16 collinear starts. The list's distances and energies, per Mn, are from rougher runs with fewer k-points, on the structure relaxed from parallel spins. With the two compared states relaxed and with the full k-points, this state lies 30 meV per Mn below parallel spins. The list leaves out further states, from +0.5 up.", "In its magnetic order, a distortion shifts atoms by up to 0.01 Å, which is averaged out in the structure that is given."]}}